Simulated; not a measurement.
{"material": "amorphous Y₀.₈Ta₀.₂O₁.₀₃N₀.₄₄ on 4H-SiC", "family": "amorphous insulators on GaN and silicon carbide", "design": {"channel": "4H-SiC", "host": "Y", "guest": "Ta", "share": 0.2, "nitrogen": 0.3}, "what": "one periodic stack of amorphous Y₀.₈Ta₀.₂O₁.₀₃N₀.₄₄ and 4H-SiC(0001), with two interfaces", "formula": "Ta8Y31C120H24N21O47Si120", "method": "Quenched from the melt with the learned potential PET-MAD, and partly relaxed in r²SCAN with the channel's inner planes held. The barriers use this stack's line-up, HSE06 edges for the channel, and dielectric-dependent PBE0 edges for the vibrating glass. The channel is two mirrored halves, whose backs are capped with hydrogen and face each other across a gap.", "check_against_measurements": {"summary": "Barriers for holes were compared with 18 photoemission values from three groups, mostly of simple oxides on GaN. A change of insulator within one group's values was 0.63 eV off, against 1.03 eV for predicting no change, but among the metal oxides alone it was hardly better than predicting no change. Barriers for electrons failed the same check (1.6 eV off, no better than no change), and oxynitrides, the interface's own dipole and the other properties are unchecked.", "properties": {"barrier for holes": {"bar": "missed, with an error in a change of 0.63 eV, where 0.5 was allowed and predicting no change gives 1.03", "least_change_taken_as_resolved": "0.65 eV"}}, "failed": {"barrier for electrons": "an error in a change of 1.63 eV, against a bar of 0.50 and 1.60 for predicting no change"}}, "known_limit": "Against 12 measured cases on GaN and SiC, ten of this method's conduction edges were within about 0.8 eV, as often high as low. MgO's was about 3 eV too low, and that of an oxide of Al and Ti 1.5 eV too high. So a change in the barrier for electrons between insulators was no better than predicting none.", "caveats": ["By our own rule, a cell is partly crystallised if its cations' strongest Bragg peak is over half a perfect crystal's. Glassy ones have 0.15 to 0.4 of it, and some lie between.", "The hybrid's gaps of these glasses can miss those of real films by about 2 eV either way. Silica's is 9.9 eV against a measured 8.9 (Afanas'ev and Stesmans, 2000), and MgO's barriers on GaN are 2.3 eV for holes and 0.1 for electrons, against a measured 1.2 and 2.8 (Supardan and colleagues, 2019)."], "quench_ps": 13.8, "partly_crystallised": false, "strongest_bragg_peak_of_the_cations": 0.337, "barriers_ev": {"electrons": 0.432, "holes": 0.656}, "r2scan_gap_at_one_k_point_ev": 0.578, "largest_force_left_ev_angstrom": 0.086, "structure_from_learned_potential": {"lattice_angstrom": [[9.228, 5.328, 0.0], [-9.228, 5.328, 0.0], [0.0, 0.0, 45.279]], "sites_fractional": [["Si", 0.0038, 0.4971, 0.6061], ["Si", 0.1625, 0.8266, 0.6089], ["Si", 0.9967, 0.9986, 0.6095], ["Si", 0.171, 0.3373, 0.606], ["Si", 0.3339, 0.6664, 0.6054], ["Si", 0.3332, 0.1659, 0.598], ["Si", 0.4995, 0.5022, 0.6044], ["Si", 0.6633, 0.8352, 0.6071], ["Si", 0.5035, 0.0061, 0.6088], ["Si", 0.6702, 0.3382, 0.6062], ["Si", 0.83, 0.6686, 0.6052], ["Si", 0.8343, 0.1685, 0.6051], ["C", 0.1672, 0.6659, 0.5919], ["C", 0.3316, 0.997, 0.5928], ["C", 0.1649, 0.1664, 0.5926], ["C", 0.3343, 0.5008, 0.5909], ["C", 0.4989, 0.8366, 0.5924], ["C", 0.5007, 0.3349, 0.5912], ["C", 0.6647, 0.6682, 0.5914], ["C", 0.8329, 0.9997, 0.5925], ["C", 0.6676, 0.17, 0.5919], ["C", 0.8368, 0.5034, 0.592], ["C", 0.9999, 0.8347, 0.5931], ["C", 0.0033, 0.3325, 0.5913], ["Si", 0.1664, 0.6667, 0.5502], ["Si", 0.3329, 0.9983, 0.5498], ["Si", 0.1651, 0.1661, 0.5495], ["Si", 0.3333, 0.5006, 0.5495], ["Si", 0.5002, 0.8345, 0.5505], ["Si", 0.5008, 0.334, 0.5489], ["Si", 0.6664, 0.6676, 0.5497], ["Si", 0.833, 0.9993, 0.5505], ["Si", 0.6669, 0.1669, 0.5502], ["Si", 0.8346, 0.5008, 0.5501], ["Si", 0.9999, 0.8335, 0.5508], ["Si", 0.0006, 0.3335, 0.5498], ["C", 0.1667, 0.5, 0.5358], ["C", 0.3333, 0.8333, 0.5358], ["C", 0.1667, 1.0, 0.5358], ["C", 0.3333, 0.3333, 0.5358], ["C", 0.5, 0.6667, 0.5358], ["C", 0.5, 0.1667, 0.5358], ["C", 0.6667, 0.5, 0.5358], ["C", 0.8333, 0.8333, 0.5358], ["C", 0.6667, 1.0, 0.5358], ["C", 0.8333, 0.3333, 0.5358], ["C", 0.0, 0.6667, 0.5358], ["C", 0.0, 0.1667, 0.5358], ["Si", 0.1667, 0.5, 0.494], ["Si", 0.3333, 0.8333, 0.494], ["Si", 0.1667, 1.0, 0.494], ["Si", 0.3333, 0.3333, 0.494], ["Si", 0.5, 0.6667, 0.494], ["Si", 0.5, 0.1667, 0.494], ["Si", 0.6667, 0.5, 0.494], ["Si", 0.8333, 0.8333, 0.494], ["Si", 0.6667, 1.0, 0.494], ["Si", 0.8333, 0.3333, 0.494], ["Si", 0.0, 0.6667, 0.494], ["Si", 0.0, 0.1667, 0.494], ["C", 0.1667, 0.6667, 0.4801], ["C", 0.3333, 0.0, 0.4801], ["C", 0.1667, 0.1667, 0.4801], ["C", 0.3333, 0.5, 0.4801], ["C", 0.5, 0.8333, 0.4801], ["C", 0.5, 0.3333, 0.4801], ["C", 0.6667, 0.6667, 0.4801], ["C", 0.8333, 0.0, 0.4801], ["C", 0.6667, 0.1667, 0.4801], ["C", 0.8333, 0.5, 0.4801], ["C", 0.0, 0.8333, 0.4801], ["C", 0.0, 0.3333, 0.4801], ["Si", 0.1667, 0.6667, 0.4384], ["Si", 0.3333, 0.0, 0.4384], ["Si", 0.1667, 0.1667, 0.4384], ["Si", 0.3333, 0.5, 0.4384], ["Si", 0.5, 0.8333, 0.4384], ["Si", 0.5, 0.3333, 0.4384], ["Si", 0.6667, 0.6667, 0.4384], ["Si", 0.8333, 0.0, 0.4384], ["Si", 0.6667, 0.1667, 0.4384], ["Si", 0.8333, 0.5, 0.4384], ["Si", 0.0, 0.8333, 0.4384], ["Si", 0.0, 0.3333, 0.4384], ["C", 1.0, 0.5, 0.4246], ["C", 0.1667, 0.8333, 0.4246], ["C", 0.0, 0.0, 0.4246], ["C", 0.1667, 0.3333, 0.4246], ["C", 0.3333, 0.6667, 0.4246], ["C", 0.3333, 0.1667, 0.4246], ["C", 0.5, 0.5, 0.4246], ["C", 0.6667, 0.8333, 0.4246], ["C", 0.5, 1.0, 0.4246], ["C", 0.6667, 0.3333, 0.4246], ["C", 0.8333, 0.6667, 0.4246], ["C", 0.8333, 0.1667, 0.4246], ["Si", 1.0, 0.5, 0.3828], ["Si", 0.1667, 0.8333, 0.3828], ["Si", 0.0, 0.0, 0.3828], ["Si", 0.1667, 0.3333, 0.3828], ["Si", 0.3333, 0.6667, 0.3828], ["Si", 0.3333, 0.1667, 0.3828], ["Si", 0.5, 0.5, 0.3828], ["Si", 0.6667, 0.8333, 0.3828], ["Si", 0.5, 1.0, 0.3828], ["Si", 0.6667, 0.3333, 0.3828], ["Si", 0.8333, 0.6667, 0.3828], ["Si", 0.8333, 0.1667, 0.3828], ["C", 0.1667, 0.6667, 0.3689], ["C", 0.3333, 0.0, 0.3689], ["C", 0.1667, 0.1667, 0.3689], ["C", 0.3333, 0.5, 0.3689], ["C", 0.5, 0.8333, 0.3689], ["C", 0.5, 0.3333, 0.3689], ["C", 0.6667, 0.6667, 0.3689], ["C", 0.8333, 0.0, 0.3689], ["C", 0.6667, 0.1667, 0.3689], ["C", 0.8333, 0.5, 0.3689], ["C", 0.0, 0.8333, 0.3689], ["C", 0.0, 0.3333, 0.3689], ["H", 0.1667, 0.6667, 0.3452], ["H", 0.3333, 0.0, 0.3452], ["H", 0.1667, 0.1667, 0.3452], ["H", 0.3333, 0.5, 0.3452], ["H", 0.5, 0.8333, 0.3452], ["H", 0.5, 0.3333, 0.3452], ["H", 0.6667, 0.6667, 0.3452], ["H", 0.8333, 0.0, 0.3452], ["H", 0.6667, 0.1667, 0.3452], ["H", 0.8333, 0.5, 0.3452], ["H", 0.0, 0.8333, 0.3452], ["H", 0.0, 0.3333, 0.3452], ["Si", 0.9986, 0.5037, 0.0011], ["Si", 0.165, 0.8321, 0.0002], ["Si", 0.0068, 0.0063, 0.0004], ["Si", 0.167, 0.3373, 0.9979], ["Si", 0.3347, 0.674, 0.0], ["Si", 0.3352, 0.1682, 0.0004], ["Si", 0.5063, 0.5044, 0.9991], ["Si", 0.6698, 0.8409, 0.9975], ["Si", 0.4983, 0.0013, 0.0004], ["Si", 0.6679, 0.3364, 0.0019], ["Si", 0.8352, 0.6764, 0.9987], ["Si", 0.8358, 0.1711, 0.0007], ["C", 0.1668, 0.6672, 0.0149], ["C", 0.3328, 0.0013, 0.0139], ["C", 0.1711, 0.1735, 0.0139], ["C", 0.3358, 0.5039, 0.0121], ["C", 0.5027, 0.8375, 0.0139], ["C", 0.5002, 0.3357, 0.0141], ["C", 0.668, 0.6729, 0.013], ["C", 0.8369, 0.0038, 0.0135], ["C", 0.6665, 0.1681, 0.0142], ["C", 0.8329, 0.5062, 0.0141], ["C", 0.0019, 0.8381, 0.0144], ["C", 0.0022, 0.3376, 0.0137], ["Si", 0.1667, 0.6666, 0.0559], ["Si", 0.3329, 1.0, 0.0556], ["Si", 0.1675, 0.1681, 0.0555], ["Si", 0.3336, 0.5005, 0.0547], ["Si", 0.5008, 0.8339, 0.0554], ["Si", 0.5002, 0.3338, 0.0558], ["Si", 0.667, 0.6683, 0.0549], ["Si", 0.8337, 1.0, 0.0553], ["Si", 0.6665, 0.1668, 0.0559], ["Si", 0.833, 0.5012, 0.0557], ["Si", 1.0, 0.834, 0.0555], ["Si", 0.0011, 0.3341, 0.0555], ["C", 0.1667, 0.5, 0.0694], ["C", 0.3333, 0.8333, 0.0694], ["C", 0.1667, 1.0, 0.0694], ["C", 0.3333, 0.3333, 0.0694], ["C", 0.5, 0.6667, 0.0694], ["C", 0.5, 0.1667, 0.0694], ["C", 0.6667, 0.5, 0.0694], ["C", 0.8333, 0.8333, 0.0694], ["C", 0.6667, 1.0, 0.0694], ["C", 0.8333, 0.3333, 0.0694], ["C", 0.0, 0.6667, 0.0694], ["C", 0.0, 0.1667, 0.0694], ["Si", 0.1667, 0.5, 0.1112], ["Si", 0.3333, 0.8333, 0.1112], ["Si", 0.1667, 1.0, 0.1112], ["Si", 0.3333, 0.3333, 0.1112], ["Si", 0.5, 0.6667, 0.1112], ["Si", 0.5, 0.1667, 0.1112], ["Si", 0.6667, 0.5, 0.1112], ["Si", 0.8333, 0.8333, 0.1112], ["Si", 0.6667, 1.0, 0.1112], ["Si", 0.8333, 0.3333, 0.1112], ["Si", 0.0, 0.6667, 0.1112], ["Si", 0.0, 0.1667, 0.1112], ["C", 0.1667, 0.6667, 0.1251], ["C", 0.3333, 0.0, 0.1251], ["C", 0.1667, 0.1667, 0.1251], ["C", 0.3333, 0.5, 0.1251], ["C", 0.5, 0.8333, 0.1251], ["C", 0.5, 0.3333, 0.1251], ["C", 0.6667, 0.6667, 0.1251], ["C", 0.8333, 0.0, 0.1251], ["C", 0.6667, 0.1667, 0.1251], ["C", 0.8333, 0.5, 0.1251], ["C", 0.0, 0.8333, 0.1251], ["C", 0.0, 0.3333, 0.1251], ["Si", 0.1667, 0.6667, 0.1668], ["Si", 0.3333, 0.0, 0.1668], ["Si", 0.1667, 0.1667, 0.1668], ["Si", 0.3333, 0.5, 0.1668], ["Si", 0.5, 0.8333, 0.1668], ["Si", 0.5, 0.3333, 0.1668], ["Si", 0.6667, 0.6667, 0.1668], ["Si", 0.8333, 0.0, 0.1668], ["Si", 0.6667, 0.1667, 0.1668], ["Si", 0.8333, 0.5, 0.1668], ["Si", 0.0, 0.8333, 0.1668], ["Si", 0.0, 0.3333, 0.1668], ["C", 1.0, 0.5, 0.1806], ["C", 0.1667, 0.8333, 0.1806], ["C", 0.0, 0.0, 0.1806], ["C", 0.1667, 0.3333, 0.1806], ["C", 0.3333, 0.6667, 0.1806], ["C", 0.3333, 0.1667, 0.1806], ["C", 0.5, 0.5, 0.1806], ["C", 0.6667, 0.8333, 0.1806], ["C", 0.5, 1.0, 0.1806], ["C", 0.6667, 0.3333, 0.1806], ["C", 0.8333, 0.6667, 0.1806], ["C", 0.8333, 0.1667, 0.1806], ["Si", 1.0, 0.5, 0.2224], ["Si", 0.1667, 0.8333, 0.2224], ["Si", 0.0, 0.0, 0.2224], ["Si", 0.1667, 0.3333, 0.2224], ["Si", 0.3333, 0.6667, 0.2224], ["Si", 0.3333, 0.1667, 0.2224], ["Si", 0.5, 0.5, 0.2224], ["Si", 0.6667, 0.8333, 0.2224], ["Si", 0.5, 1.0, 0.2224], ["Si", 0.6667, 0.3333, 0.2224], ["Si", 0.8333, 0.6667, 0.2224], ["Si", 0.8333, 0.1667, 0.2224], ["C", 0.1667, 0.6667, 0.2364], ["C", 0.3333, 0.0, 0.2364], ["C", 0.1667, 0.1667, 0.2364], ["C", 0.3333, 0.5, 0.2364], ["C", 0.5, 0.8333, 0.2364], ["C", 0.5, 0.3333, 0.2364], ["C", 0.6667, 0.6667, 0.2364], ["C", 0.8333, 0.0, 0.2364], ["C", 0.6667, 0.1667, 0.2364], ["C", 0.8333, 0.5, 0.2364], ["C", 0.0, 0.8333, 0.2364], ["C", 0.0, 0.3333, 0.2364], ["H", 0.1667, 0.6667, 0.26], ["H", 0.3333, 0.0, 0.26], ["H", 0.1667, 0.1667, 0.26], ["H", 0.3333, 0.5, 0.26], ["H", 0.5, 0.8333, 0.26], ["H", 0.5, 0.3333, 0.26], ["H", 0.6667, 0.6667, 0.26], ["H", 0.8333, 0.0, 0.26], ["H", 0.6667, 0.1667, 0.26], ["H", 0.8333, 0.5, 0.26], ["H", 0.0, 0.8333, 0.26], ["H", 0.0, 0.3333, 0.26], ["Y", 0.583, 0.5095, 0.8025], ["Y", 0.7967, 0.8196, 0.675], ["O", 0.0778, 0.8369, 0.9114], ["N", 0.1593, 0.8123, 0.6466], ["O", 0.0771, 0.0906, 0.9054], ["Y", 0.5559, 0.7021, 0.7459], ["O", 0.3666, 0.595, 0.8895], ["O", 0.6791, 0.2128, 0.9254], ["O", 0.7606, 0.4793, 0.822], ["Y", 0.9426, 0.6067, 0.6675], ["O", 0.3268, 0.9279, 0.7995], ["O", 0.297, 0.5613, 0.7725], ["N", 0.7805, 0.5262, 0.7646], ["Y", 0.5779, 0.3498, 0.9307], ["Y", 0.0087, 0.1977, 0.6722], ["O", 0.8145, 0.6696, 0.6421], ["O", 0.5892, 0.2319, 0.7509], ["O", 0.996, 0.8562, 0.7892], ["O", 0.7431, 0.4176, 0.6981], ["O", 0.303, 0.9343, 0.7053], ["N", 0.3566, 0.3374, 0.9156], ["O", 0.4737, 0.8452, 0.7668], ["N", 0.6315, 0.5989, 0.7014], ["Y", 0.2776, 0.2626, 0.7318], ["O", 0.2639, 0.0173, 0.8586], ["O", 0.831, 0.178, 0.9653], ["O", 0.9803, 0.5026, 0.9652], ["O", 0.0097, 0.4864, 0.6419], ["Y", 0.6833, 0.1585, 0.8763], ["Y", 0.7666, 0.554, 0.8682], ["Y", 0.0212, 0.8792, 0.74], ["Y", 0.8724, 0.8912, 0.9294], ["O", 0.4941, 0.9967, 0.964], ["Y", 0.3638, 0.5366, 0.9361], ["O", 0.8301, 0.081, 0.9119], ["Y", 0.5736, 0.9669, 0.8101], ["N", 0.4179, 0.2933, 0.6916], ["O", 0.1846, 0.3425, 0.6422], ["Ta", 0.5883, 0.4378, 0.6721], ["N", 0.4063, 0.7488, 0.8318], ["Ta", 0.9897, 0.6699, 0.9392], ["N", 0.0087, 0.6995, 0.854], ["Ta", 0.4471, 0.1834, 0.8464], ["O", 0.2446, 0.0656, 0.7554], ["O", 0.0203, 0.0079, 0.8386], ["Ta", 0.2908, 0.72, 0.7975], ["O", 0.7734, 0.0973, 0.7843], ["Ta", 0.2024, 0.196, 0.9379], ["N", 0.4843, 0.4516, 0.7552], ["Y", 0.7579, 0.3066, 0.7868], ["Y", 0.9652, 0.1382, 0.8685], ["O", 0.8395, 0.1781, 0.6411], ["N", 0.6027, 0.1681, 0.8286], ["O", 0.0309, 0.0237, 0.9645], ["N", 0.6764, 0.865, 0.9597], ["Ta", 0.6379, 0.4313, 0.7361], ["Y", 0.9083, 0.1391, 0.7426], ["Y", 0.9242, 0.3456, 0.9281], ["Y", 0.3105, 0.8285, 0.9286], ["O", 0.1249, 0.6047, 0.9145], ["O", 0.3674, 0.6747, 0.7081], ["Ta", 0.6556, 0.0125, 0.9373], ["Y", 0.1597, 0.5533, 0.7361], ["O", 0.1509, 0.3508, 0.8494], ["O", 0.1622, 0.3718, 0.7085], ["Y", 0.685, 0.1907, 0.6707], ["O", 0.0754, 0.1599, 0.7799], ["O", 0.34, 0.1704, 0.9636], ["N", 0.113, 0.5642, 0.8144], ["Y", 0.368, 0.4056, 0.8675], ["O", 0.9179, 0.3273, 0.8786], ["N", 0.1658, 0.3351, 0.959], ["O", 0.6438, 0.7358, 0.7953], ["N", 0.5519, 0.3002, 0.8795], ["O", 0.9808, 0.3662, 0.7638], ["O", 0.8144, 0.1343, 0.7008], ["Y", 0.1399, 0.3727, 0.7993], ["N", 0.6708, 0.3582, 0.6432], ["Y", 0.1778, 0.9972, 0.6744], ["O", 0.3386, 0.6875, 0.9641], ["Y", 0.3426, 0.5069, 0.675], ["O", 0.8175, 0.5037, 0.9156], ["N", 0.3829, 0.2906, 0.823], ["Y", 0.8472, 0.9334, 0.7987], ["O", 0.0672, 0.0796, 0.711], ["O", 0.578, 0.5755, 0.8526], ["N", 0.5311, 0.9208, 0.9042], ["O", 0.4963, 0.4963, 0.641], ["Ta", 0.0364, 0.8725, 0.8695], ["Y", 0.3595, 0.8274, 0.6706], ["O", 0.816, 0.8952, 0.747], ["Y", 0.5762, 0.7745, 0.8677], ["N", 0.504, 0.0181, 0.646], ["Y", 0.1982, 0.0552, 0.8031], ["N", 0.9996, 0.0066, 0.6473], ["O", 0.3348, 0.6513, 0.6416], ["N", 0.8356, 0.8033, 0.8824], ["O", 0.9802, 0.7916, 0.6958], ["N", 0.8499, 0.6938, 0.9614], ["O", 0.5168, 0.4987, 0.9632], ["Y", 0.9668, 0.6486, 0.8007], ["O", 0.7355, 0.0006, 0.8481], ["Y", 0.3937, 0.9873, 0.7484], ["Y", 0.14, 0.5579, 0.8639], ["O", 0.1458, 0.7259, 0.7599], ["O", 0.6576, 0.8293, 0.6429], ["N", 0.1549, 0.806, 0.9637]]}, "structure_after_r2scan": {"lattice_angstrom": [[9.228, 5.328, 0.0], [-9.228, 5.328, 0.0], [0.0, 0.0, 45.279]], "sites_fractional": [["Si", 0.0033, 0.4951, 0.6057], ["Si", 0.1609, 0.8235, 0.6084], ["Si", 0.9959, 0.9955, 0.6088], ["Si", 0.1686, 0.3341, 0.6053], ["Si", 0.333, 0.663, 0.6049], ["Si", 0.3326, 0.1641, 0.5977], ["Si", 0.4984, 0.4993, 0.604], ["Si", 0.6626, 0.8322, 0.6065], ["Si", 0.5013, 0.0019, 0.6078], ["Si", 0.6695, 0.3359, 0.6061], ["Si", 0.8299, 0.6671, 0.6045], ["Si", 0.833, 0.1659, 0.6046], ["C", 0.1668, 0.6636, 0.5916], ["C", 0.3302, 0.9952, 0.5926], ["C", 0.1643, 0.1641, 0.5923], ["C", 0.3332, 0.4979, 0.5907], ["C", 0.4981, 0.8334, 0.592], ["C", 0.5002, 0.3327, 0.591], ["C", 0.6637, 0.6656, 0.5911], ["C", 0.832, 0.9976, 0.5922], ["C", 0.6665, 0.1676, 0.5917], ["C", 0.8361, 0.5015, 0.5918], ["C", 0.9993, 0.8325, 0.5925], ["C", 0.0014, 0.3302, 0.5909], ["Si", 0.1662, 0.6662, 0.5502], ["Si", 0.3324, 0.998, 0.5497], ["Si", 0.1651, 0.1657, 0.5494], ["Si", 0.3331, 0.5, 0.5494], ["Si", 0.5002, 0.8339, 0.5504], ["Si", 0.5007, 0.3336, 0.5488], ["Si", 0.666, 0.6671, 0.5497], ["Si", 0.8328, 0.9988, 0.5505], ["Si", 0.6667, 0.1665, 0.5502], ["Si", 0.8346, 0.5003, 0.5501], ["Si", 0.9998, 0.8331, 0.5506], ["Si", 0.0004, 0.3333, 0.5497], ["C", 0.1667, 0.5, 0.5358], ["C", 0.3333, 0.8333, 0.5358], ["C", 0.1667, 1.0, 0.5358], ["C", 0.3333, 0.3333, 0.5358], ["C", 0.5, 0.6667, 0.5358], ["C", 0.5, 0.1667, 0.5358], ["C", 0.6667, 0.5, 0.5358], ["C", 0.8333, 0.8333, 0.5358], ["C", 0.6667, 1.0, 0.5358], ["C", 0.8333, 0.3333, 0.5358], ["C", 0.0, 0.6667, 0.5358], ["C", 0.0, 0.1667, 0.5358], ["Si", 0.1667, 0.5, 0.494], ["Si", 0.3333, 0.8333, 0.494], ["Si", 0.1667, 1.0, 0.494], ["Si", 0.3333, 0.3333, 0.494], ["Si", 0.5, 0.6667, 0.494], ["Si", 0.5, 0.1667, 0.494], ["Si", 0.6667, 0.5, 0.494], ["Si", 0.8333, 0.8333, 0.494], ["Si", 0.6667, 1.0, 0.494], ["Si", 0.8333, 0.3333, 0.494], ["Si", 0.0, 0.6667, 0.494], ["Si", 0.0, 0.1667, 0.494], ["C", 0.1667, 0.6667, 0.4801], ["C", 0.3333, 0.0, 0.4801], ["C", 0.1667, 0.1667, 0.4801], ["C", 0.3333, 0.5, 0.4801], ["C", 0.5, 0.8333, 0.4801], ["C", 0.5, 0.3333, 0.4801], ["C", 0.6667, 0.6667, 0.4801], ["C", 0.8333, 0.0, 0.4801], ["C", 0.6667, 0.1667, 0.4801], ["C", 0.8333, 0.5, 0.4801], ["C", 0.0, 0.8333, 0.4801], ["C", 0.0, 0.3333, 0.4801], ["Si", 0.1667, 0.6667, 0.4384], ["Si", 0.3333, 0.0, 0.4384], ["Si", 0.1667, 0.1667, 0.4384], ["Si", 0.3333, 0.5, 0.4384], ["Si", 0.5, 0.8333, 0.4384], ["Si", 0.5, 0.3333, 0.4384], ["Si", 0.6667, 0.6667, 0.4384], ["Si", 0.8333, 0.0, 0.4384], ["Si", 0.6667, 0.1667, 0.4384], ["Si", 0.8333, 0.5, 0.4384], ["Si", 0.0, 0.8333, 0.4384], ["Si", 0.0, 0.3333, 0.4384], ["C", 1.0, 0.5, 0.4246], ["C", 0.1667, 0.8333, 0.4246], ["C", 0.0, 0.0, 0.4246], ["C", 0.1667, 0.3333, 0.4246], ["C", 0.3333, 0.6667, 0.4246], ["C", 0.3333, 0.1667, 0.4246], ["C", 0.5, 0.5, 0.4246], ["C", 0.6667, 0.8333, 0.4246], ["C", 0.5, 1.0, 0.4246], ["C", 0.6667, 0.3333, 0.4246], ["C", 0.8333, 0.6667, 0.4246], ["C", 0.8333, 0.1667, 0.4246], ["Si", 1.0, 0.5, 0.3828], ["Si", 0.1667, 0.8333, 0.3828], ["Si", 0.0, 0.0, 0.3828], ["Si", 0.1667, 0.3333, 0.3828], ["Si", 0.3333, 0.6667, 0.3828], ["Si", 0.3333, 0.1667, 0.3828], ["Si", 0.5, 0.5, 0.3828], ["Si", 0.6667, 0.8333, 0.3828], ["Si", 0.5, 1.0, 0.3828], ["Si", 0.6667, 0.3333, 0.3828], ["Si", 0.8333, 0.6667, 0.3828], ["Si", 0.8333, 0.1667, 0.3828], ["C", 0.1667, 0.6667, 0.3689], ["C", 0.3333, 0.0, 0.3689], ["C", 0.1667, 0.1667, 0.3689], ["C", 0.3333, 0.5, 0.3689], ["C", 0.5, 0.8333, 0.3689], ["C", 0.5, 0.3333, 0.3689], ["C", 0.6667, 0.6667, 0.3689], ["C", 0.8333, 0.0, 0.3689], ["C", 0.6667, 0.1667, 0.3689], ["C", 0.8333, 0.5, 0.3689], ["C", 0.0, 0.8333, 0.3689], ["C", 0.0, 0.3333, 0.3689], ["H", 0.1667, 0.6667, 0.3452], ["H", 0.3333, 0.0, 0.3452], ["H", 0.1667, 0.1667, 0.3452], ["H", 0.3333, 0.5, 0.3452], ["H", 0.5, 0.8333, 0.3452], ["H", 0.5, 0.3333, 0.3452], ["H", 0.6667, 0.6667, 0.3452], ["H", 0.8333, 0.0, 0.3452], ["H", 0.6667, 0.1667, 0.3452], ["H", 0.8333, 0.5, 0.3452], ["H", 0.0, 0.8333, 0.3452], ["H", 0.0, 0.3333, 0.3452], ["Si", 0.9983, 0.4998, 0.0009], ["Si", 0.1619, 0.8273, 0.9996], ["Si", 0.0045, 0.0026, 0.0003], ["Si", 0.1649, 0.3334, 0.9975], ["Si", 0.3331, 0.6703, 0.9995], ["Si", 0.3322, 0.1627, 0.9998], ["Si", 0.5051, 0.5031, 0.9982], ["Si", 0.6677, 0.8379, 0.9971], ["Si", 0.4938, 0.9958, 0.0], ["Si", 0.6683, 0.334, 0.0086], ["Si", 0.8331, 0.6749, 0.9984], ["Si", 0.8353, 0.1676, 0.0001], ["C", 0.1653, 0.6638, 0.0146], ["C", 0.3304, 0.9977, 0.0136], ["C", 0.17, 0.1704, 0.0136], ["C", 0.3347, 0.5007, 0.0118], ["C", 0.5007, 0.8347, 0.0136], ["C", 0.4994, 0.3327, 0.0133], ["C", 0.6661, 0.6699, 0.0128], ["C", 0.8353, 0.0013, 0.0134], ["C", 0.6647, 0.1644, 0.0139], ["C", 0.8328, 0.5043, 0.0141], ["C", 1.0, 0.8348, 0.0142], ["C", 0.0004, 0.3342, 0.0135], ["Si", 0.1668, 0.6659, 0.0556], ["Si", 0.3317, 0.9986, 0.0554], ["Si", 0.167, 0.1672, 0.0553], ["Si", 0.3334, 0.5004, 0.0545], ["Si", 0.5, 0.833, 0.0551], ["Si", 0.4991, 0.3333, 0.0563], ["Si", 0.6666, 0.6684, 0.0547], ["Si", 0.8338, 0.9996, 0.055], ["Si", 0.6661, 0.1652, 0.0565], ["Si", 0.8338, 0.5019, 0.0565], ["Si", 0.9996, 0.8337, 0.0553], ["Si", 0.0013, 0.3335, 0.0553], ["C", 0.1667, 0.5, 0.0694], ["C", 0.3333, 0.8333, 0.0694], ["C", 0.1667, 1.0, 0.0694], ["C", 0.3333, 0.3333, 0.0694], ["C", 0.5, 0.6667, 0.0694], ["C", 0.5, 0.1667, 0.0694], ["C", 0.6667, 0.5, 0.0694], ["C", 0.8333, 0.8333, 0.0694], ["C", 0.6667, 1.0, 0.0694], ["C", 0.8333, 0.3333, 0.0694], ["C", 0.0, 0.6667, 0.0694], ["C", 0.0, 0.1667, 0.0694], ["Si", 0.1667, 0.5, 0.1112], ["Si", 0.3333, 0.8333, 0.1112], ["Si", 0.1667, 1.0, 0.1112], ["Si", 0.3333, 0.3333, 0.1112], ["Si", 0.5, 0.6667, 0.1112], ["Si", 0.5, 0.1667, 0.1112], ["Si", 0.6667, 0.5, 0.1112], ["Si", 0.8333, 0.8333, 0.1112], ["Si", 0.6667, 1.0, 0.1112], ["Si", 0.8333, 0.3333, 0.1112], ["Si", 0.0, 0.6667, 0.1112], ["Si", 0.0, 0.1667, 0.1112], ["C", 0.1667, 0.6667, 0.1251], ["C", 0.3333, 0.0, 0.1251], ["C", 0.1667, 0.1667, 0.1251], ["C", 0.3333, 0.5, 0.1251], ["C", 0.5, 0.8333, 0.1251], ["C", 0.5, 0.3333, 0.1251], ["C", 0.6667, 0.6667, 0.1251], ["C", 0.8333, 0.0, 0.1251], ["C", 0.6667, 0.1667, 0.1251], ["C", 0.8333, 0.5, 0.1251], ["C", 0.0, 0.8333, 0.1251], ["C", 0.0, 0.3333, 0.1251], ["Si", 0.1667, 0.6667, 0.1668], ["Si", 0.3333, 0.0, 0.1668], ["Si", 0.1667, 0.1667, 0.1668], ["Si", 0.3333, 0.5, 0.1668], ["Si", 0.5, 0.8333, 0.1668], ["Si", 0.5, 0.3333, 0.1668], ["Si", 0.6667, 0.6667, 0.1668], ["Si", 0.8333, 0.0, 0.1668], ["Si", 0.6667, 0.1667, 0.1668], ["Si", 0.8333, 0.5, 0.1668], ["Si", 0.0, 0.8333, 0.1668], ["Si", 0.0, 0.3333, 0.1668], ["C", 1.0, 0.5, 0.1806], ["C", 0.1667, 0.8333, 0.1806], ["C", 0.0, 0.0, 0.1806], ["C", 0.1667, 0.3333, 0.1806], ["C", 0.3333, 0.6667, 0.1806], ["C", 0.3333, 0.1667, 0.1806], ["C", 0.5, 0.5, 0.1806], ["C", 0.6667, 0.8333, 0.1806], ["C", 0.5, 1.0, 0.1806], ["C", 0.6667, 0.3333, 0.1806], ["C", 0.8333, 0.6667, 0.1806], ["C", 0.8333, 0.1667, 0.1806], ["Si", 1.0, 0.5, 0.2224], ["Si", 0.1667, 0.8333, 0.2224], ["Si", 0.0, 0.0, 0.2224], ["Si", 0.1667, 0.3333, 0.2224], ["Si", 0.3333, 0.6667, 0.2224], ["Si", 0.3333, 0.1667, 0.2224], ["Si", 0.5, 0.5, 0.2224], ["Si", 0.6667, 0.8333, 0.2224], ["Si", 0.5, 1.0, 0.2224], ["Si", 0.6667, 0.3333, 0.2224], ["Si", 0.8333, 0.6667, 0.2224], ["Si", 0.8333, 0.1667, 0.2224], ["C", 0.1667, 0.6667, 0.2364], ["C", 0.3333, 0.0, 0.2364], ["C", 0.1667, 0.1667, 0.2364], ["C", 0.3333, 0.5, 0.2364], ["C", 0.5, 0.8333, 0.2364], ["C", 0.5, 0.3333, 0.2364], ["C", 0.6667, 0.6667, 0.2364], ["C", 0.8333, 0.0, 0.2364], ["C", 0.6667, 0.1667, 0.2364], ["C", 0.8333, 0.5, 0.2364], ["C", 0.0, 0.8333, 0.2364], ["C", 0.0, 0.3333, 0.2364], ["H", 0.1667, 0.6667, 0.26], ["H", 0.3333, 0.0, 0.26], ["H", 0.1667, 0.1667, 0.26], ["H", 0.3333, 0.5, 0.26], ["H", 0.5, 0.8333, 0.26], ["H", 0.5, 0.3333, 0.26], ["H", 0.6667, 0.6667, 0.26], ["H", 0.8333, 0.0, 0.26], ["H", 0.6667, 0.1667, 0.26], ["H", 0.8333, 0.5, 0.26], ["H", 0.0, 0.8333, 0.26], ["H", 0.0, 0.3333, 0.26], ["Y", 0.5725, 0.4925, 0.8021], ["Y", 0.792, 0.8111, 0.6745], ["O", 0.0775, 0.8232, 0.9104], ["N", 0.157, 0.8082, 0.646], ["O", 0.0702, 0.0799, 0.9057], ["Y", 0.5458, 0.685, 0.746], ["O", 0.3573, 0.5791, 0.8887], ["O", 0.6698, 0.2046, 0.9255], ["O", 0.7513, 0.4635, 0.8214], ["Y", 0.9278, 0.5914, 0.6669], ["O", 0.3104, 0.9051, 0.7997], ["O", 0.2852, 0.5413, 0.7725], ["N", 0.7754, 0.51, 0.7638], ["Y", 0.5667, 0.3374, 0.9284], ["Y", 0.003, 0.1869, 0.6714], ["O", 0.8169, 0.67, 0.641], ["O", 0.5777, 0.2153, 0.7513], ["O", 0.9833, 0.839, 0.7887], ["O", 0.7226, 0.3917, 0.6983], ["O", 0.3091, 0.9358, 0.7042], ["N", 0.3463, 0.3261, 0.9148], ["O", 0.4606, 0.8256, 0.767], ["N", 0.622, 0.582, 0.6998], ["Y", 0.2673, 0.247, 0.7312], ["O", 0.2526, 0.0014, 0.858], ["O", 0.825, 0.1721, 0.9648], ["O", 0.9726, 0.4946, 0.9651], ["O", 0.0086, 0.4845, 0.6416], ["Y", 0.676, 0.1466, 0.876], ["Y", 0.7577, 0.5394, 0.8675], ["Y", 0.0084, 0.8631, 0.7395], ["Y", 0.8657, 0.8822, 0.9297], ["O", 0.4898, 0.9925, 0.9637], ["Y", 0.3548, 0.5261, 0.9355], ["O", 0.8214, 0.0735, 0.9113], ["Y", 0.5632, 0.9493, 0.8101], ["N", 0.3907, 0.2742, 0.6884], ["O", 0.1775, 0.3359, 0.6415], ["Ta", 0.5719, 0.418, 0.6721], ["N", 0.3978, 0.7299, 0.8317], ["Ta", 0.9832, 0.6603, 0.9392], ["N", 0.9976, 0.6864, 0.8529], ["Ta", 0.4361, 0.1668, 0.8463], ["O", 0.233, 0.0488, 0.7551], ["O", 0.0096, 0.9911, 0.8385], ["Ta", 0.282, 0.7021, 0.7978], ["O", 0.7603, 0.0795, 0.7837], ["Ta", 0.1954, 0.1868, 0.9381], ["N", 0.4763, 0.4362, 0.7542], ["Y", 0.7478, 0.2886, 0.7866], ["Y", 0.9565, 0.1226, 0.8685], ["O", 0.8374, 0.1755, 0.6406], ["N", 0.5901, 0.1496, 0.8285], ["O", 0.0265, 0.0169, 0.9643], ["N", 0.6721, 0.8583, 0.9593], ["Ta", 0.6308, 0.414, 0.7363], ["Y", 0.8959, 0.1203, 0.7417], ["Y", 0.9168, 0.3382, 0.9275], ["Y", 0.3019, 0.8171, 0.9279], ["O", 0.1184, 0.5896, 0.9145], ["O", 0.3564, 0.6608, 0.7077], ["Ta", 0.6486, 0.0039, 0.9371], ["Y", 0.1514, 0.5369, 0.7357], ["O", 0.1407, 0.3346, 0.8489], ["O", 0.1522, 0.3584, 0.7078], ["Y", 0.6773, 0.177, 0.6701], ["O", 0.0607, 0.1395, 0.7797], ["O", 0.339, 0.1657, 0.963], ["N", 0.1022, 0.5473, 0.8141], ["Y", 0.3582, 0.3896, 0.8668], ["O", 0.9093, 0.316, 0.878], ["N", 0.1606, 0.3278, 0.9587], ["O", 0.6354, 0.7187, 0.7943], ["N", 0.5425, 0.2876, 0.8791], ["O", 0.9696, 0.3475, 0.7629], ["O", 0.8041, 0.1136, 0.6996], ["Y", 0.1242, 0.3535, 0.7986], ["N", 0.6714, 0.3549, 0.6432], ["Y", 0.1727, 0.9883, 0.6744], ["O", 0.3349, 0.68, 0.9635], ["Y", 0.335, 0.4969, 0.6741], ["O", 0.8103, 0.4933, 0.9153], ["N", 0.3735, 0.2719, 0.8222], ["Y", 0.8366, 0.9183, 0.7987], ["O", 0.0549, 0.0641, 0.711], ["O", 0.5697, 0.561, 0.8522], ["N", 0.5249, 0.9114, 0.904], ["O", 0.4932, 0.4893, 0.6406], ["Ta", 0.0269, 0.8569, 0.8695], ["Y", 0.3527, 0.8196, 0.6697], ["O", 0.8021, 0.8767, 0.7459], ["Y", 0.5672, 0.7587, 0.8676], ["N", 0.4982, 0.0099, 0.645], ["Y", 0.1859, 0.0366, 0.8027], ["N", 0.9988, 0.0014, 0.6466], ["O", 0.3343, 0.6467, 0.6409], ["N", 0.8274, 0.7906, 0.8828], ["O", 0.9739, 0.778, 0.6954], ["N", 0.8444, 0.686, 0.9609], ["O", 0.5127, 0.4912, 0.9623], ["Y", 0.9569, 0.6322, 0.7998], ["O", 0.7274, 0.9849, 0.8474], ["Y", 0.3787, 0.9659, 0.7483], ["Y", 0.1338, 0.5426, 0.8633], ["O", 0.1385, 0.7136, 0.7581], ["O", 0.6576, 0.8248, 0.6423], ["N", 0.1485, 0.7986, 0.9632]]}, "definitions": "The barrier for holes is the channel's valence edge less the insulator's, and that for electrons is the insulator's conduction edge less the channel's. By our own rule, the glass's valence edge passes over one filled level for every 20 anions, which in oxides usually puts it 0.2 to 0.7 eV under the highest, and with nitrogen can put it further. Its conduction edge passes over up to as many empty levels that are spread over fewer than ten atoms.", "run_times": ["r²SCAN and HSE06 on the channel's crystal (8 atoms): 8 s on 16 vCPUs (Intel Xeon).", "melt, quench and vibrations of the glass with PET-MAD, 6 runs (99 atoms): 2,468 to 2,972 s each on 4 vCPUs (AMD EPYC).", "r²SCAN relaxation of the glass in the DFT code, 6 runs (99 atoms): 147 to 1,969 s each on 16 vCPUs (AMD EPYC, Intel Xeon).", "levels of the glass in the DFT code, once with HSE06 and twice with dielectric-dependent PBE0, 6 runs (99 atoms): 269 to 788 s each on 16 vCPUs (Intel Xeon).", "melt and quench of the insulator on the channel with PET-MAD, 10 runs (275 atoms): 1,098 to 1,495 s each on 16 vCPUs (AMD EPYC).", "r²SCAN relaxation of the stack in the DFT code, 10 runs (371 atoms): 267 to 527 s each on 16 vCPUs (AMD EPYC, Intel Xeon)."]}